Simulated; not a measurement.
{"formula": "IrH2Cl6", "space_group": "C2/c", "property": "a calculation that gave no result", "of": {"calculation": "magnetocrystalline anisotropy", "settings": {"functional": "r2SCAN", "self-consistent": false}}, "method": {"name": "magnetocrystalline anisotropy, for the crystal as relaxed in r²SCAN+rVV10", "program": "dft"}, "notes": ["The remaining notes are on the crystal's structure and ground state.", "Without a U, the gap in r²SCAN+rVV10 of a compound with moments on an open d shell can be several times too narrow.", "The magnetic orders were compared without spin–orbit coupling, which is strong on Ir, and can change which is lowest.", "r²SCAN+rVV10 can choose the wrong magnetic order, or give one to a crystal that really has none."], "structure": {"cell": {"a": 12.136, "b": 10.62, "c": 6.023, "beta": 97.65}, "sites": [["Ir", "4e", 0, 0.0853, 0.25], ["H", "8f", 0.1225, 0.4763, 0.789], ["Cl", "8f", 0.105, 0.078, 0.6085], ["Cl", "8f", 0.1153, 0.2299, 0.1303], ["Cl", "8f", 0.1307, 0.4101, 0.6103]], "relaxed_in": "r²SCAN+rVV10", "starting_structure": "a calculated one from the Alexandria database"}, "ground_state": {"method": "r²SCAN+rVV10", "program": "dft", "energy_above_hull_meV_per_atom": 21, "magnetic_order": "antiferromagnetic"}, "notes_on_the_results": {"notes": ["The anisotropy is not settled, since second variation couldn't be solved, and self-consistent runs alone aren't made for an order of so low a symmetry. The finest k-mesh has 54 points, with a smearing of 0.05 eV."]}, "run_times": {"this_calculation": ["r²SCAN single point with force-theorem magnetic anisotropy, stopped by an error (18 atoms, 54 k-points, spin-polarised): 2.1 min on 16 vCPUs (Intel Xeon).", "r²SCAN single point (18 atoms, 54 k-points, spin-polarised): 45 s on 16 vCPUs (Intel Xeon).", "pymatgen, Ewald sums of magnetic dipoles: 1 s on 4 vCPUs (AMD EPYC).", "Together these used 46 vCPU-minutes."]}}